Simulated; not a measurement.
{"material": "amorphous Ge₃₀S₃₅Se₃₅", "family": "selector and phase-change alloys", "design": {"base": "S", "second": "Se", "second_percent": 35, "third": "Ge", "third_percent": 30, "fourth": null, "fourth_percent": 0}, "nominal_atomic_percent": {"Ge": 30.0, "S": 35.0, "Se": 35.0}, "method": "One cell of this glass, which learned potentials quenched from the melt and DFT then relaxed. One cell's values scatter about the glass's. The melts were cooled under a load, which was chosen to bring six trial glasses near their measured densities. So fast a quench leaves more disorder than a real glass has, and the composition may really crystallise or unmix. VASP then calculated the cells in r²SCAN+rVV10 at one k-point, without spin. A cell counts as relaxed if no force is over 0.15 eV/Å. A learned potential proposes how the ions follow a strain or a field, and directions in which it slides are pinned. That can leave one cell's modulus a fifth too high. The moduli are Voigt's averages, an upper bound. Neighbours are counted within 0.4 Å of the sum of their covalent radii but not across four-membered rings, and their means are over the atoms. The mean bond length averages each kind of bond's median. The formation energy is from the elements' crystals and molecules, whose runs had their own cutoff and k-meshes, with no correction. The electrons' responses are plain r²SCAN's. The spectrum is of independent electrons on a finer mesh, with the empty bands raised by HSE06's shift. Tauc's line is fitted where α is 100,000 to 400,000 per cm. The index is at 1550 nm, from that spectrum alone. The index leaves out the defects' absorption, below the Tauc gap or under 0.25 eV in r²SCAN. A nearly gapless cell's index can be a fifth from the others'.", "check_against_measurements": {"summary": "Against measurements on chalcogenide films and glasses, this method's mean error, and its root-mean-square error in a change, were: density 3% low and 4% (32 cases, and 1 with no value); Young's modulus 14% low and 20% (32 cases); index 7% high and 11% (18 cases); dielectric constant κ 4% high and 24% (8 cases, and 2 with no value); Tauc gap 22% low and 29% (27 cases). Over amorphous materials of all sorts, they were 1% high and 2% for 50 bond lengths, and 1% high and 13% for 53 coordination numbers. Between like materials the Tauc gap did no better than predicting no change. There were too few cases to judge dielectric constant κ. No formation energy or thermal conductivity was compared.", "properties": {"density": {"bar": "met", "least_change_taken_as_resolved": "10%"}, "Young's modulus": {"bar": "missed, with an error in a change of 20%, against a bar of 13% and 44% for predicting no change", "least_change_taken_as_resolved": "22%"}, "refractive index": {"bar": "missed, with an error in a change of 11%, against a bar of 3.5% and 22% for predicting no change", "least_change_taken_as_resolved": "13%"}, "mean bond length": {"bar": "missed, with an error in a change of 2.7% among films, against a bar of 2% and 22% for predicting no change", "least_change_taken_as_resolved": "4%"}, "mean coordination number": {"bar": "missed, with an error in a change of 13% (15% among films), against a bar of 10% and 69% for predicting no change", "least_change_taken_as_resolved": "17%"}}, "failed": {"Tauc gap, between like materials": "an error in a change of 29%, against a bar of 9% and 24% for predicting no change"}}, "atoms_in_the_cell": {"Ge": 30, "S": 35, "Se": 35}, "density_g_per_cm3": 3.433, "youngs_modulus_gpa": 14.111, "mean_coordination": 2.62, "mean_bond_length_angstrom": 2.298, "formation_energy_ev_per_atom": -0.223, "static_dielectric_constant": 7.169, "refractive_index": 2.252, "tauc_gap_ev": 1.609, "bulk_modulus_gpa": 9.147, "shear_modulus_gpa": 5.677, "electronic_dielectric_constant": 5.155, "hse06_gap_between_levels_at_gamma_ev": 1.294, "failures": [], "structure_from_the_learned_potential": {"cubic_cell_side_angstrom": 14.3, "positions_angstrom": {"Ge": [[2.442, 2.19, 8.626], [5.406, 6.955, 0.975], [12.05, 1.816, 13.509], [6.537, 12.426, 5.64], [13.234, 10.982, 6.337], [0.157, 7.766, 6.484], [2.445, 6.331, 13.511], [6.678, 1.454, 4.336], [0.967, 13.526, 9.732], [11.523, 8.054, 4.611], [9.63, 3.088, 6.329], [7.731, 12.216, 8.286], [5.666, 3.199, 9.996], [8.717, 4.443, 3.22], [9.099, 10.83, 10.481], [10.98, 4.192, 9.35], [2.735, 13.322, 12.09], [1.511, 3.349, 5.459], [5.308, 4.575, 3.595], [11.627, 8.534, 1.024], [5.326, 6.27, 11.663], [0.625, 1.524, 2.268], [0.263, 4.842, 8.365], [9.023, 2.518, 11.63], [2.008, 10.374, 4.774], [9.186, 1.504, 0.587], [11.185, 9.402, 12.171], [3.12, 13.579, 0.974], [0.342, 4.303, 14.033], [8.589, 7.76, 2.728]], "S": [[11.506, 2.018, 9.13], [5.199, 13.682, 0.146], [13.38, 3.263, 12.492], [3.215, 7.02, 11.537], [3.251, 7.557, 0.906], [8.997, 5.867, 1.553], [7.194, 5.075, 4.691], [9.333, 7.56, 4.837], [9.954, 4.511, 11.334], [2.526, 4.099, 13.685], [13.932, 3.624, 6.627], [7.746, 2.431, 13.458], [10.595, 0.939, 12.046], [10.996, 2.747, 0.918], [3.069, 12.894, 3.05], [5.457, 4.761, 1.381], [4.25, 1.471, 9.715], [9.201, 12.962, 9.775], [1.393, 3.676, 9.887], [12.417, 6.854, 6.247], [4.638, 0.16, 12.608], [11.772, 10.266, 4.779], [3.294, 3.072, 6.781], [1.14, 0.497, 11.551], [4.717, 2.416, 3.873], [9.519, 4.79, 7.756], [2.163, 12.133, 13.882], [2.326, 1.366, 0.836], [1.572, 6.501, 7.667], [2.66, 12.118, 10.224], [0.222, 6.517, 13.684], [1.29, 0.418, 7.887], [5.422, 4.054, 12.043], [6.42, 13.63, 3.749], [12.991, 10.291, 0.602]], "Se": [[10.661, 3.773, 4.303], [7.584, 1.81, 6.465], [3.066, 10.683, 2.681], [9.681, 9.636, 1.818], [3.539, 10.447, 6.628], [5.287, 4.961, 8.431], [6.27, 8.319, 2.721], [11.095, 7.346, 13.347], [13.968, 3.683, 1.96], [12.143, 12.645, 7.661], [13.18, 12.332, 9.731], [1.084, 1.187, 4.543], [6.624, 7.404, 13.289], [10.612, 13.656, 3.019], [13.346, 13.955, 2.028], [0.512, 12.181, 5.064], [0.03, 9.613, 7.916], [3.85, 6.021, 4.724], [7.7, 2.407, 2.317], [12.747, 5.774, 9.581], [9.644, 13.474, 0.999], [5.783, 13.425, 7.654], [5.586, 10.24, 5.542], [6.464, 6.612, 9.623], [8.784, 11.957, 6.177], [7.095, 10.225, 9.409], [1.983, 4.962, 3.76], [13.007, 13.953, 14.06], [12.463, 7.068, 2.65], [10.843, 9.315, 9.853], [1.006, 8.288, 4.344], [7.666, 1.848, 9.812], [11.343, 1.599, 6.965], [9.329, 10.755, 12.815], [13.354, 10.229, 12.711]]}}, "structure_relaxed_by_dft": {"cubic_cell_side_angstrom": 14.315, "positions_angstrom": {"Ge": [[2.424, 2.254, 8.577], [5.468, 6.833, 0.975], [12.156, 1.876, 13.576], [6.559, 12.474, 5.608], [13.306, 10.971, 6.262], [0.154, 7.742, 6.426], [2.475, 6.281, 13.511], [6.715, 1.456, 4.289], [0.983, 13.595, 9.667], [11.548, 8.061, 4.563], [9.618, 3.05, 6.432], [7.841, 12.214, 8.229], [5.688, 3.205, 10.01], [8.726, 4.301, 3.288], [9.342, 10.967, 10.471], [10.934, 4.257, 9.445], [2.684, 13.469, 12.113], [1.379, 3.361, 5.438], [5.308, 4.509, 3.588], [11.587, 8.573, 0.982], [5.371, 6.269, 11.674], [0.517, 1.454, 2.296], [0.174, 4.859, 8.379], [8.931, 2.558, 11.736], [2.069, 10.338, 4.751], [9.344, 1.158, 0.311], [11.429, 9.501, 12.133], [3.091, 13.68, 1.016], [0.311, 4.308, 14.017], [8.627, 7.621, 2.727]], "S": [[11.549, 2.108, 9.321], [5.15, 13.801, 0.131], [13.202, 3.503, 12.479], [3.256, 7.007, 11.55], [3.309, 7.447, 0.921], [9.069, 5.723, 1.6], [7.182, 5.052, 4.709], [9.362, 7.563, 4.847], [9.916, 4.538, 11.443], [2.494, 4.04, 13.63], [13.823, 3.632, 6.659], [7.768, 2.491, 13.608], [10.476, 0.929, 12.288], [11.012, 2.489, 1.044], [3.054, 12.873, 3.056], [5.53, 4.641, 1.361], [4.251, 1.516, 9.625], [9.338, 13.065, 9.666], [1.307, 3.666, 9.884], [12.44, 6.827, 6.182], [4.54, 0.337, 12.665], [11.81, 10.278, 4.713], [3.201, 3.187, 6.725], [1.116, 0.625, 11.449], [4.705, 2.383, 3.892], [9.44, 4.761, 7.866], [2.05, 12.306, 13.905], [2.392, 1.474, 1.084], [1.54, 6.456, 7.628], [2.635, 12.181, 10.284], [0.262, 6.539, 13.702], [1.37, 0.42, 7.808], [5.472, 4.059, 12.066], [6.223, 13.668, 3.762], [12.789, 10.469, 0.604]], "Se": [[10.697, 3.8, 4.463], [7.601, 1.753, 6.453], [3.108, 10.679, 2.643], [9.568, 9.542, 1.735], [3.638, 10.345, 6.578], [5.331, 4.975, 8.458], [6.303, 8.183, 2.737], [11.148, 7.431, 13.272], [13.924, 3.657, 1.9], [12.198, 12.64, 7.561], [13.241, 12.36, 9.633], [0.714, 1.233, 4.624], [6.685, 7.354, 13.317], [9.974, 13.608, 3.462], [13.262, 14.048, 1.897], [0.602, 12.178, 5.048], [0.073, 9.598, 7.853], [3.792, 6.003, 4.593], [7.872, 2.268, 2.386], [12.714, 5.855, 9.609], [9.407, 13.272, 1.276], [5.82, 13.37, 7.686], [5.687, 10.235, 5.485], [6.477, 6.664, 9.622], [8.85, 12.072, 6.06], [7.325, 10.243, 9.492], [1.935, 4.883, 3.662], [13.519, 14.264, 13.901], [12.45, 7.076, 2.585], [11.049, 9.407, 9.814], [1.01, 8.283, 4.292], [7.638, 1.797, 9.909], [11.229, 1.497, 7.22], [9.752, 11.067, 12.78], [13.573, 10.23, 12.871]]}}, "run_times": ["melt and quench on a learned NEP in LAMMPS, and an anneal on PET-MAD-S 1.6, 6 runs (100 atoms): 923 to 1,366 s each on 4 vCPUs (AMD EPYC).", "r²SCAN+rVV10 relaxation in VASP, 6 runs (100 atoms): 425 to 2,102 s each on 16 vCPUs (AMD EPYC, Intel Xeon).", "r²SCAN response to a field in VASP, 4 runs (100 atoms): 859 to 3,872 s each on 16 vCPUs (AMD EPYC, Intel Xeon).", "r²SCAN+rVV10 force constants in VASP, 4 runs (100 atoms): 709 to 1,356 s each on 16 vCPUs (AMD EPYC).", "r²SCAN+rVV10 elastic constants in VASP, 6 runs (100 atoms): 1,080 to 1,864 s each on 16 vCPUs (AMD EPYC, Intel Xeon).", "HSE06 levels in VASP, 4 runs (100 atoms): 140 to 224 s each on 16 vCPUs (AMD EPYC, Intel Xeon).", "r²SCAN optical spectrum in VASP, 4 runs (100 atoms): 387 to 847 s each on 16 vCPUs (AMD EPYC, Intel Xeon)."]}